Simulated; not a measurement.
{"formula": "RbMgBe3F9", "space_group": "P-6c2", "property": "refractive index and optical absorption", "method": {"name": "r²SCAN by independent particles, moved to HSE06's gap, without excitons, local fields, phonons or spin–orbit coupling", "program": "dft", "known_error": "In our tests on 54 crystals with direct gaps over 1.2 eV, it missed the refractive index measured below the gap by 3% on average, while Abbe numbers were about a quarter too high, and absorption near the edge was often only half the measured."}, "notes": ["The onsets rest on HSE06's gap, which is too narrow in such halides, and leave out excitons, which lower a real edge and so take back part of that error. In our tests on five, that gap lay from 1.5 eV under the measured edge of absorption to 0.3 above it.", "The remaining notes are on the crystal's structure and ground state.", "The gap of a halide in r²SCAN is typically 25 to 35% too narrow, by our tests."], "structure": {"cell": {"a": 6.64, "c": 9.597}, "sites": [["Rb", "2a", 0, 0, 0], ["Mg", "2c", "1/3", "2/3", 0], ["Be", "6k", 0.4558, 0.0534, 0.25], ["F", "6k", 0.423, 0.2742, 0.25], ["F", "12l", 0.0861, 0.4271, 0.1184]], "relaxed_in": "r²SCAN", "starting_structure": "a guess, made by putting other elements into another crystal's structure, and relaxing or resizing it with learned potentials"}, "values": {"refractive_index_at_long_wavelengths": 1.34, "electronic_permittivity": 1.8, "refractive_index_at_589_nm": 1.34, "birefringence_at_long_wavelengths": 0.003, "birefringence_at_589_nm": 0.003, "abbe_number": 140, "onset_of_direct_absorption_at_1_per_μm_eV": 10.19, "onset_above_band_gap_eV": 0.62, "onset_of_direct_absorption_at_10_per_μm_eV": 10.82, "direct_absorption_at_589_nm_per_μm": 0, "efficiency_of_an_ideal_solar_cell_0.5_μm_thick_by_direct_absorption_percent": 0.0}, "ground_state": {"method": "r²SCAN", "program": "dft", "energy_above_hull_meV_per_atom": 0, "magnetic_order": "none"}, "notes_on_the_results": {"notes": ["Every transition is moved up by 1.41 eV, which makes the least direct gap 9.66 eV, as in HSE06. The band gap in HSE06 is 9.57 eV, and without phonons nothing is absorbed between the two.", "The transition across r²SCAN's least direct gap, at Γ, is weak: its Kane energy 2|p|²/m is 0.25 eV, as a mean over polarisations (0.00 across c and 0.74 along c). That is summed over the 3 transitions within about 0.03 eV of the lowest. The first transition at that point whose mean Kane energy is 1 eV or more lies 0.53 eV higher.", "Direct absorption that is under 1 per μm, but can still matter in a thick piece, begins at the least direct gap of 9.66 eV.", "Some polarisation reaches 1 per μm at 9.90 eV, and at 10.19 eV all of them do, a spread of 0.29 eV. By axis, it is first reached at 10.19 eV across c and 9.90 eV along c.", "Up to 17 eV, the mean ε₂, smoothed by 0.1 eV, has a peak of 1.1 at 14.9 eV."]}, "run_times": {"this_property": ["HSE06 single point with band energies (28 atoms, 18 k-points, bands at 2 k-points): 38 s on 16 vCPUs (Intel Xeon).", "r²SCAN single point with independent-particle optics (28 atoms, 75 k-points, 185 bands, k·p interpolation between the k-points): 3.1 min on 4 vCPUs (Intel Xeon).", "r²SCAN single point with independent-particle optics (28 atoms, 75 k-points, 1 k-point for the optics, 65 empty bands): 57 s on 4 vCPUs (Intel Xeon).", "Together these used 26 vCPU-minutes."]}}